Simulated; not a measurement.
{"formula": "Ba3Co3(TeO6)(PO4)2", "space_group": "P321", "property": "effective masses", "method": {"name": "r²SCAN+U without spin–orbit coupling or phonons, as the bare bands' conductivity masses, averaged over each edge's carriers at 300 K", "program": "The DFT code and BoltzTraP2 26.3.1"}, "notes": ["A carrier's mass is the harmonic mean over directions.", "The distance to the next band is the least at one k-point, among the states within 0.1 eV of the edge.", "The masses are averaged over magnetic domains.", "The moments are held in their order, which a real crystal may have lost at 300 K. Another order, even of nearly the same energy, can halve or double a heavy mass.", "Values are capped at 50 mₑ. A heavier mass is only rough, and the interpolation's noise can make it far too light.", "These masses can depend strongly on the U, and with the same U two codes differed by a quarter in one of our tests. Real carriers in such a crystal may hop as small polarons, which are left out.", "The remaining notes are on the crystal's structure and ground state.", "In our tests on oxides, the gap in r²SCAN with a U missed measured ones by 0.5 eV on average, and was about as often too wide as too narrow.", "r²SCAN+U can choose the wrong magnetic order, or give one to a crystal that really has none."], "caution": "Some of these results are doubtful; see the notes after them.", "values": {"electron_mass_mₑ": 0.62, "electron_masses_by_direction_mₑ": {"in the ab plane": 0.59, "along c": 0.68}, "electron_density_of_states_mass_mₑ": 0.59, "effective_density_of_conduction_states_at_300_K_per_cm3": 1.1e+19, "distance_to_the_next_conduction_band_of_its_spin_eV": 0.17, "hole_mass_mₑ": "over 50", "hole_masses_by_direction_mₑ": {"in the ab plane": "over 50", "along c": 23}, "hole_density_of_states_mass_mₑ": 16, "effective_density_of_valence_states_at_300_K_per_cm3": 1.6e+21, "distance_to_the_next_valence_band_of_its_spin_eV": 0.0}, "structure": {"cell": {"a": 8.497, "c": 5.322}, "sites": [["Ba", "3e", 0.4363, 0, 0], ["Co", "3f", 0.7636, 0, 0.5], ["P", "2d", "1/3", "2/3", 0.5384], ["Te", "1a", 0, 0, 0], ["O", "2d", "1/3", "2/3", 0.2512], ["O", "6g", 0.0938, 0.2146, 0.2088], ["O", "6g", 0.1899, 0.7093, 0.6485]], "relaxed_in": "r²SCAN+U (U = 2.3 eV on Co)", "starting_structure": "a calculated one from the Alexandria database"}, "ground_state": {"method": "r²SCAN+U", "program": "dft", "energy_above_hull_meV_per_atom": 1, "magnetic_order": "antiferromagnetic"}, "notes_on_the_results": {"notes": ["Holes: 130 mₑ in the ab plane and 23.0 along c, with a harmonic mean of 51. Their density-of-states mass, with all bands and valleys, is 15.9 mₑ. At the edge's own wavevector, the next band of its spin lies 0.05 eV lower. Among the states within 0.1 eV of the edge, that vertical distance falls to zero.", "The magnetic cell is twice as large as the crystal's primitive cell. That folds the bands, so the next band can be the same one, brought from another wavevector."], "on_the_method": {"known_error": "We have no test on magnets or on bands as narrow as its holes', whose masses depend strongly on the functional and the U, and whose real carriers often hop as small polarons."}}, "run_times": {"this_property": ["r²SCAN+U single point with band energies, 7 runs (46 atoms, 72 k-points, spin-polarised): from 88 s (bands at 24 k-points) to 7.4 min (bands at 160 k-points) on 16 vCPUs (AMD EPYC), summing to 36 min.", "BoltzTraP2, band interpolation and Boltzmann transport (46 atoms, 20 bands, 223 irreducible k-points): 6 s on 4 vCPUs (AMD EPYC).", "Together these used 9.6 vCPU-hours."]}}